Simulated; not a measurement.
{"formula": "C2H2K2N8O5", "space_group": "Pnna", "property": "Bader charges", "method": {"name": "r²SCAN+rVV10, with Bader's analysis of the density", "program": "our DFT code", "known_error": "In our tests on over 100 crystals, our DFT code's and VASP's mean charges of an element differed by 0.01 e in the median, and by about 0.3 e at most, in perchlorates, where our DFT code's match a calculation with all the electrons."}, "notes": ["Sites are numbered by element in the order of the structure's list, and are given only where an element's atoms differ by 0.05 e or more.", "A Bader charge is not an oxidation state: in a salt it's usually smaller, and in an alloy it also counts how the atoms share the space.", "Our own script averages the atoms' charges, and gives any maximum of the density on a bond between two like atoms of a non-metal or metalloid to those atoms.", "The remaining notes are on the crystal's structure and ground state.", "The gap in r²SCAN+rVV10 is typically 20 to 30% too narrow, by our tests."], "values": {"mean_charges_e": {"K": 0.89, "C": 1.5, "O": -0.71, "N": -0.31, "H": 0.61}, "charges_of_unlike_sites_e": {"O1": -1.27, "O2": -0.56, "O3": -0.58, "N1": -0.62, "N2": 0.63, "N3": -0.69, "N4": -0.56}, "mean_basin_volumes_Å3": {"K": 19.8, "C": 5.1, "O": 15.9, "N": 11.4, "H": 2.0}}, "structure": {"cell": {"a": 24.292, "b": 7.867, "c": 4.703}, "sites": [["K", "4d", 0.0145, 0.25, 0.25], ["K", "4d", 0.2075, 0.25, 0.25], ["C", "8e", 0.1305, 0.6376, 0.0476], ["O", "4c", 0.25, 0, 0.9054], ["O", "8e", 0.0499, 0.0397, 0.7325], ["O", "8e", 0.1131, 0.1402, 0.0108], ["N", "8e", 0.0819, 0.6938, 0.1444], ["N", "8e", 0.0992, 0.0513, 0.8016], ["N", "8e", 0.1402, 0.5247, 0.8328], ["N", "8e", 0.1798, 0.6935, 0.1519], ["H", "8e", 0.2178, 0.519, 0.7141]], "relaxed_in": "r²SCAN+rVV10", "starting_structure": "a measured one from the Crystallography Open Database"}, "ground_state": {"method": "r²SCAN+rVV10", "program": "our DFT code", "energy_above_hull_meV_per_atom": 593, "magnetic_order": "none"}, "run_times": {"this_property": ["Our DFT code, r²SCAN+rVV10 single point with Bader charges (76 atoms, 48 k-points): 57 s on 16 vCPUs (AMD EPYC)."]}}